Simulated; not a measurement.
{"formula": "K2PdVSe4", "space_group": "Fddd", "property": "plasma frequency and Fermi velocity", "method": {"name": "r²SCAN+rVV10", "program": "The DFT code and BoltzTraP2 26.3.1", "known_error": "In our tests on 28 metals, its plasma frequencies missed the measured ones by 13% in the median and were mostly too high, most of all in the magnets Fe and FeSn, at 1.7 and 2.6 times the measured."}, "notes": ["BoltzTraP2 interpolated the bands from 706 irreducible k-points. The sums over the Fermi surface are at 300 K, without spin–orbit coupling. The plasma frequency is Drude's, unscreened. All electrons are taken to have one mean free path λ, which isn't calculated. Correlations that make electrons heavier are left out."], "structure": {"origin_choice": 2, "cell": {"a": 5.733, "b": 13.251, "c": 22.53}, "sites": [["K", "16g", 0.125, 0.125, 0.3037], ["Pd", "8a", 0.125, 0.125, 0.125], ["V", "8b", 0.125, 0.125, 0.625], ["Se", "32h", 0.1016, 0.2696, 0.8169]], "relaxed_in": "r²SCAN+rVV10", "starting_structure": "a calculated one from the Alexandria database"}, "values": {"plasma_frequency_eV": 1.4, "rms_fermi_velocity_1e5_m_per_s": 1.78, "resistivity_times_mean_free_path_1e-16_ohm_m2": 56.1, "lowest_plasma_frequency_eV": 1.1, "highest_plasma_frequency_eV": 1.7, "resistivity_times_mean_free_path_along_best_axis_1e-16_ohm_m2": 36.9, "resistivity_times_mean_free_path_along_worst_axis_1e-16_ohm_m2": 86.8}, "ground_state": {"method": "r²SCAN+rVV10", "program": "dft", "energy_above_hull_meV_per_atom": 62, "magnetic_order": "none"}, "notes_on_the_results": {"notes": ["The plasma frequency is 1.70 eV along a, 1.32 along c and 1.10 along b, with a root mean square of 1.40. On their own k-mesh, these sums have 0.63 states per eV and atom at the Fermi level.", "The resistivity times λ is 36.9 × 10⁻¹⁶ Ω m² along a, 67.4 along c and 86.8 along b, with a harmonic mean of 56.1."]}, "run_times": {"this_property": ["r²SCAN+rVV10 single point with band energies, 7 runs (16 atoms, 160 k-points): from 27 s (bands at 42 k-points) to 66 s (bands at 320 k-points) on 16 vCPUs, summing to 5.8 min.", "BoltzTraP2, band interpolation and Boltzmann transport, 4 runs (16 atoms, 5 bands): from 3 s (42 irreducible k-points) to 7 s (706 irreducible k-points) on 4 vCPUs (AMD EPYC), summing to 16 s.", "Together these used 95 vCPU-minutes."]}}